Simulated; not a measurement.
{"formula": "Ba7Nb3O15", "space_group": "P1", "property": "spontaneous polarisation and its reversal", "method": {"name": "r²SCAN, by the Berry phase along a path from a relaxed non-polar structure, at 0 K", "program": "The DFT code, with our own scripts for that structure, the path, the branch and the barrier", "known_error": "In our tests on 22 ferroelectric phases, the polarisation at 0 K was typically 28% from the one measured at finite temperature and usually too high, by half or more in all five with barriers under 5 meV per atom. At worst it was 6.6 times the measured one in SrBi₂Ta₂O₉ and 3.5 times in Sn₂P₂S₆, or 1.9 and 2.3 times other published values, which we took up only after seeing those misses. No measurement tests the barrier or the field."}, "notes": ["The polarisation is the change from the reference, a non-polar structure halfway to the reversed crystal, on the one branch that the Berry phase follows over 6 points of a path from there to the crystal, which are interpolated and not relaxed. It is the charge that this route carries, and one that moves other atoms, or turns whole molecules, can give another size or the opposite sign.", "The components add as vectors along the cell's oblique axes, and so aren't projections.", "The reference was relaxed with its symmetry held, and is given with its own axes, origin and order of sites.", "The shifts of the crystal's sites run from the reference to the crystal, and are measured from the mean of the O atoms.", "The reference is the top of the path. Another route could be easier.", "The ideal field comes from the path's steepest slope of the energy against the polarisation, with the whole crystal turning over at once. Real crystals switch at far lower fields, by moving the walls between domains, if they don't break down first.", "References were sought only in the crystal's primitive cell. An antipolar order that needs a larger cell wasn't tried, and could lie far lower, even below the crystal.", "The remaining notes are on the crystal's structure and ground state.", "Where the moments lie on non-metals, the gap in r²SCAN can be far narrower than a hybrid functional's.", "r²SCAN can choose the wrong magnetic order, or give one to a crystal that really has none."], "caution": "The crystal's structure or ground state is in some doubt; see the notes after the results.", "structure": {"cell": {"a": 8.987, "b": 10.663, "c": 10.738, "alpha": 79.07, "beta": 63.9, "gamma": 64.6}, "sites": [["Ba", "1a", 0, 0, 0], ["Ba", "1a", -0.0061, 0.9224, 0.6448], ["Ba", "1a", 0.0995, 0.124, 0.2633], ["Ba", "1a", 0.1675, 0.3265, 0.835], ["Ba", "1a", 0.1804, 0.474, 0.1773], ["Ba", "1a", 0.3098, 0.5252, 0.4304], ["Ba", "1a", 0.4077, 0.7284, 0.0633], ["Ba", "1a", 0.4175, 0.9207, 0.6449], ["Ba", "1a", 0.515, 0.1332, 0.2737], ["Ba", "1a", 0.6437, 0.1739, 0.5265], ["Ba", "1a", 0.6579, 0.3199, 0.8681], ["Ba", "1a", 0.7372, 0.5119, 0.4432], ["Ba", "1a", 0.822, 0.6483, 0.7046], ["Ba", "1a", 0.8401, 0.7231, 0.054], ["Nb", "1a", 0.0919, 0.2233, 0.5716], ["Nb", "1a", 0.3157, 0.6141, 0.7525], ["Nb", "1a", 0.4338, 0.8236, 0.3511], ["Nb", "1a", 0.5085, 0.0332, 0.9501], ["Nb", "1a", 0.7314, 0.4246, 0.1328], ["Nb", "1a", 0.9431, 0.8243, 0.3522], ["O", "1a", 0.0545, 0.7586, 0.1591], ["O", "1a", 0.0704, 0.0913, 0.7311], ["O", "1a", 0.1409, 0.5768, 0.7048], ["O", "1a", 0.1515, 0.8246, 0.3567], ["O", "1a", 0.1614, 0.2972, 0.3822], ["O", "1a", 0.1377, 0.7887, 0.8294], ["O", "1a", 0.2693, 0.0048, 0.4432], ["O", "1a", 0.2915, 0.0185, 0.9771], ["O", "1a", 0.293, 0.5013, 0.9078], ["O", "1a", 0.3316, 0.1895, 0.5641], ["O", "1a", 0.3813, 0.2019, 0.0794], ["O", "1a", 0.3588, 0.7329, 0.5355], ["O", "1a", 0.4529, 0.9158, 0.1682], ["O", "1a", 0.4394, 0.4448, 0.6252], ["O", "1a", 0.4964, 0.4508, 0.1368], ["O", "1a", 0.5329, 0.1472, 0.7958], ["O", "1a", 0.5395, 0.6443, 0.2601], ["O", "1a", 0.536, 0.6278, 0.7181], ["O", "1a", 0.6429, 0.8229, 0.3479], ["O", "1a", 0.6884, 0.8589, 0.8747], ["O", "1a", 0.6594, 0.3518, 0.3224], ["O", "1a", 0.6792, 0.0709, 1.0033], ["O", "1a", 0.7525, 0.5566, 0.9732], ["O", "1a", 0.7711, 0.8898, 0.5436], ["O", "1a", 0.8507, 0.0158, 0.2854], ["O", "1a", 0.879, 0.2661, 0.0233], ["O", "1a", 0.9118, 0.4613, 0.1614], ["O", "1a", 0.9026, 0.1962, 0.5471], ["O", "1a", 0.9502, 0.3817, 0.6817], ["O", "1a", 0.9706, 0.6329, 0.4172]], "relaxed_in": "r²SCAN", "starting_structure": "a guess, made by putting other elements into another crystal's structure, and relaxing or resizing it with learned potentials"}, "values": {"spontaneous_polarisation_μC_per_cm2": 9.8, "switching_barrier_upper_bound_meV_per_atom": 10.7, "polar_well_depth_upper_bound_meV_per_atom": 10.7, "ideal_switching_field_upper_bound_MV_per_cm": 16.3, "its_components_along_the_axes_μC_per_cm2": {"a": 10.0, "b": -0.4, "c": 0.1}, "quanta_between_branches_μC_per_cm2": {"a": 17.2, "b": 20.5, "c": 20.6}, "shifts_along_the_polarisation_Å": {"Ba1": 0.05, "Ba2": 0.04, "Ba3": 0.08, "Ba4": 0.02, "Ba5": 0.02, "Ba6": 0.04, "Ba7": 0.07, "Ba8": 0.0, "Ba9": 0.05, "Ba10": 0.02, "Ba11": 0.02, "Ba12": 0.04, "Ba13": -0.03, "Ba14": 0.05, "Nb1": 0.02, "Nb2": 0.0, "Nb3": 0.21, "Nb4": 0.03, "Nb5": 0.02, "Nb6": 0.3, "O1": 0.05, "O2": -0.01, "O3": -0.01, "O4": -0.1, "O5": 0.01, "O6": 0.04, "O7": -0.07, "O8": 0.03, "O9": -0.03, "O10": 0.0, "O11": 0.08, "O12": 0.0, "O13": -0.07, "O14": -0.07, "O15": 0.03, "O16": 0.08, "O17": -0.03, "O18": -0.01, "O19": -0.13, "O20": 0.02, "O21": 0.0, "O22": 0.03, "O23": 0.04, "O24": 0.0, "O25": 0.03, "O26": 0.01, "O27": 0.01, "O28": 0.0, "O29": 0.08, "O30": -0.02}, "reference_band_gap_eV": 0.96, "reference_energy_above_the_crystal_meV_per_atom": 10.7, "reference_structure": {"space_group": "P-1", "cell": {"a": 8.831, "b": 10.58, "c": 10.649, "alpha": 80.54, "beta": 65.59, "gamma": 66.43}, "sites": [["Ba", "2i", 0.0301, 0.2911, 0.0986], ["Ba", "2i", 0.1087, 0.9112, 0.2976], ["Ba", "2i", 0.2418, 0.1734, 0.3539], ["Ba", "2i", 0.2602, 0.4831, 0.501], ["Ba", "2i", 0.3266, 0.0785, 0.698], ["Ba", "2i", 0.395, 0.7112, 0.9036], ["Ba", "2i", 0.4069, 0.3564, 0.8233], ["Nb", "1a", 0, 0, 0], ["Nb", "1d", 0.5, 0, 0], ["Nb", "2i", 0.0974, 0.5972, 0.2092], ["Nb", "2i", 0.2993, 0.7805, 0.6001], ["O", "2i", 0.0409, 0.8176, 0.0917], ["O", "2i", 0.0508, 0.8083, 0.6419], ["O", "2i", 0.0678, 0.2735, 0.6214], ["O", "2i", 0.1208, 0.4427, 0.3207], ["O", "2i", 0.1391, 0.9079, 0.8205], ["O", "2i", 0.165, 0.5234, 0.036], ["O", "2i", 0.1677, 0.3496, 0.7452], ["O", "2i", 0.2425, 0.0011, 0.0036], ["O", "2i", 0.2533, 0.969, 0.5281], ["O", "2i", 0.3021, 0.6319, 0.1891], ["O", "2i", 0.3098, 0.6198, 0.7302], ["O", "2i", 0.3808, 0.1916, 0.0665], ["O", "2i", 0.4185, 0.6725, 0.4414], ["O", "2i", 0.4378, 0.9331, 0.1911], ["O", "2i", 0.4966, 0.2144, 0.3706]]}}, "ground_state": {"method": "r²SCAN", "program": "dft", "energy_above_hull_meV_per_atom": 24, "magnetic_order": "ferromagnetic", "kind_of_order_is_decided_in_this_method": false}, "notes_on_the_results": {"notes": ["The path has a gap at every point that was calculated.", "The remaining notes are on the crystal's structure and ground state.", "The magnetic order is undecided, since the lowest states are too close to rank with confidence."]}, "run_times": {"this_property": ["r²SCAN relaxation (50 atoms, 36 k-points, spin-polarised, 10 steps): 3.8 min on 16 vCPUs (Intel Xeon).", "r²SCAN single point (50 atoms, 72 k-points, spin-polarised): 61 s on 16 vCPUs (AMD EPYC).", "r²SCAN single point with band energies, 2 runs (50 atoms, 72 k-points, spin-polarised): 2.5 min (bands at 126 k-points) and 3.2 min (bands at 45 k-points) on 16 vCPUs.", "r²SCAN single point with Berry-phase polarisation, 6 runs (50 atoms, 3×3×3 k-mesh, spin-polarised): 27 s to 1.8 min each on 16 vCPUs, summing to 7.0 min.", "Together these used 4.7 vCPU-hours."]}}